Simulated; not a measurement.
{"formula": "Bi4SnS7", "space_group": "P-3m1", "property": "point defect", "of": {"defect": "Bi vacancy", "site": ["Bi", "2d", "1/3", "2/3", 0.1619]}, "method": {"name": "r²SCAN+rVV10 supercell at one k-point, searched from several starting structures in PBEsol, corrected for its size, and set against HSE06's band edges", "program": "VASP 6.6.1, with our DFT code for the band edges and the permittivity, and pydefect 0.10.1 for the correction"}, "notes": ["Only the nearest neighbours are listed, so longer bonds may be left out.", "The remaining notes are on the crystal's structure and ground state.", "The ground state's two gaps alone don't show whether spin–orbit coupling has inverted the bands.", "Without spin–orbit coupling, the gap in r²SCAN+rVV10 of a compound of Pb, Bi or Po can be far wider than the real one, as it is in PbTe and Bi₂Te₃.", "With spin–orbit coupling a gap in r²SCAN+rVV10 is usually too narrow, unless the bands are inverted, so it needn't be nearer the real one than the gap without."], "caution": "Some of these results are doubtful; see the notes after them.", "structure": {"cell": {"a": 4.027, "c": 22.076}, "sites": [["Bi", "2d", "1/3", "2/3", 0.1619], ["Bi", "2d", "1/3", "2/3", 0.4158], ["Sn", "1a", 0, 0, 0], ["S", "1b", 0, 0, 0.5], ["S", "2c", 0, 0, 0.2261], ["S", "2d", "1/3", "2/3", 0.6489], ["S", "2d", "1/3", "2/3", 0.9234]], "relaxed_in": "r²SCAN+rVV10", "starting_structure": "a calculated one, made by putting other elements into a structure from the Materials Project or the Crystallography Open Database and relaxing it with the learned potential PET-OMat"}, "values": {"host_band_gap_eV": 1.07, "stable_charges": [2, 1, -3], "further_charges_may_be_stable": true, "transition_levels": [{"charges": "+2/+1", "above_valence_band_eV": 0.31, "below_conduction_band_eV": 0.77}, {"charges": "+1/-3", "above_valence_band_eV": 0.41, "below_conduction_band_eV": 0.66}], "formation_energy_with_fermi_level_at_valence_band_top_eV": {"+3": 1.24, "+2": 0.93, "+1": 1.24, "-1": 2.17, "-2": 2.74, "-3": 2.9}, "formation_energy_with_fermi_level_in_mid_gap_eV": 1.29, "growth_for_these_energies": {"favours_the_defect": "most", "chemical_potentials_from_elements_at_0_K_eV": {"Bi": -0.35}, "in_equilibrium_with": ["the phases into which the crystal would decompose, in its place", "solid Bi₂S₃ from the Materials Project", "solid SnS from the Materials Project", "solid Sn₂S₃ from the Materials Project"]}, "opposite_growth": {"chemical_potentials_from_elements_at_0_K_eV": {"Bi": 0.0}, "in_equilibrium_with": ["the phases into which the crystal would decompose, in its place", "elemental Bi"], "adds_to_formation_energy_eV": 0.35}, "unpaired_electrons": {"+2": 1, "+1": 0, "-3": 0}}, "ground_state": {"method": "r²SCAN+rVV10", "program": "our DFT code", "energy_above_hull_meV_per_atom": 42, "magnetic_order": "none"}, "notes_on_the_results": {"notes": ["Charges from +3 to −3 were calculated, in a supercell of 84 atoms whose images lie 10.7 Å apart. There, at one mean-value k-point, away from Γ, VASP relaxed 32 defect structures with PBEsol, and then, with r²SCAN+rVV10, the best at each charge that the defect held. A relaxation stops, often at its first step in the second functional, once it is predicted to gain under 4 meV more in the first or 8 meV in the second, and that gain is counted. One that runs out of steps may have up to 50 meV left. The size correction (after Kumagai and Oba) uses a static permittivity taken as 13 to 124 by axis. In our DFT code's perturbation theory with r²SCAN a polar vibration is too near zero in frequency to fix the permittivity, and that vibration is taken as real and very soft. Of two sites it is on the one that is lowest at a charge of −3, by 0.74 eV in PBEsol. Its other charges were started only there, and on another site its levels may differ.", "Aligned by the mean electrostatic potential, HSE06's valence-band top lies 0.21 eV below r²SCAN+rVV10's, and its conduction-band bottom 0.06 eV above r²SCAN+rVV10's, whose gap is 0.80 eV with the supercell's settings. These values leave out spin–orbit coupling, which narrows the ground state's gap by 0.53 eV. Unless it is said below, a deep level stays put while those edges move, so its depth changes by that edge's shift.", "The level (+1/−3) is where those two charges cross, but the charge 0 may be stable between them, since its hole might trap itself in so polar a crystal, and no distortion that would trap it was calculated. The charge of +1 may not be stable at all, since the state at a charge of 0 may lie lower. At a charge of +2 the hole has a wide orbital made of the band's own states, so that hole's energy is counted from the valence-band top, and moves with it from r²SCAN to HSE06.", "At a charge of −3, its 6 nearest S (at first 2.72 to 2.99 Å away) move about 0.1 Å outwards. At a charge of +1, one S atom nearby moves 2.6 Å, into the empty site, and then has 2 S at 2.07 Å. At a charge of +2, with one unpaired electron and 42% of the atoms' spin on four S and one Sn, one S atom nearby moves 2.7 Å, into the empty site, and then has 2 S at 2.05 Å.", "At a charge of +3 it or the atoms near it can rearrange, but the best such structure that was found misses being stable by 0.30 eV where it comes nearest: one S atom nearby moves 2.6 Å, into the empty site, and then has 2 S at 2.14 to 2.17 Å, and 3 atoms have between them formed 3 S–S bonds of 2.05 to 2.17 Å.", "These energies put the crystal 42 meV per atom above its competing phases of other formulas, so it is taken as level with them, which narrows the chemical potentials' range or fixes them.", "The following capture's numbers are only for information, and aren't settled, since a carrier has a wide orbital, which so small a cell confines. At a charge of +2 the defect can capture an electron from the conduction-band bottom, which frees 0.77 eV. The atoms then move, by 2.2 amu^½ Å in mass-weighted distance, and give 0.14 eV to phonons, so the emission peaks at 0.63 eV. Of that relaxation, 0.04 eV is the correction for the cell's size, mostly for the ions' polarisation beyond it. The motion and its forces are only those within the cell. By the forces that set off that motion, the phonons' mean energy is 25 meV, and so the Huang–Rhys factor is 5.6. That makes the band 0.14 eV wide at half its height in the cold, and 0.21 eV at 300 K. The two states' parabolas cross 0.70 eV up, which is the classical barrier to capture without light. Any error in HSE06's gap passes into these energies.", "At a charge of −1 or above, the vacancy's holes can bond the anions around it in many ways. So further starting structures brought those anions together, or moved one towards the empty site. The most promising new structures, if any, were also relaxed in r²SCAN+rVV10, and count where it finds them clearly lower. A still lower one isn't ruled out. Not every starting structure settled in the search for a distortion that traps a hole at a charge of −3, so a lower state at a charge of −2 may have been missed.", "These further numbers aren't settled. By r²SCAN+rVV10's own states, at +3, +2, +1, 0, −1, −2 and −3, (0/−1) lies 0.33 eV inside the valence band, and (+1/−3) lies 0.42 eV above the valence-band top.", "With the Fermi level less than 0.11 eV below the conduction-band bottom its energy is below zero, so it would form until it had pushed the Fermi level back.", "The remaining notes are on the crystal's structure and ground state.", "Another structure of this formula, one built by analogy with a form of SnSb₄S₇, in space group P2_1/m, lies 16 meV per atom below the crystal."], "on_the_method": {"known_error": "This sort of defect wasn't checked systematically, but donors' levels deeper than 0.1 eV were 0.4 eV from measured ones on average, and anion vacancies' 0.6 eV; formation energies were 0.5 eV off for Schottky and Frenkel pairs, nearly all in halides, and a like calculation of neutral oxygen vacancies was 0.8 eV off."}}, "run_times": {"this_property": ["Our DFT code, r²SCAN single point, 2 runs (12 atoms): 9 s (36 k-points) and 13 s (162 k-points) on 4 vCPUs (AMD EPYC).", "Our DFT code, r²SCAN single point with band energies (12 atoms, 144 k-points, bands at 72 k-points): 9 s on 16 vCPUs (Intel Xeon).", "Our DFT code, r²SCAN single point with band energies (12 atoms, 144 k-points, bands at 31 k-points): 21 s on 4 vCPUs (AMD EPYC).", "Our DFT code, HSE06 single point with band energies (12 atoms, 98 k-points, bands at 2 k-points): 2.2 min on 16 vCPUs (Intel Xeon).", "Our DFT code, r²SCAN single point with band energies (12 atoms, 98 k-points, bands at 4 k-points): 12 s on 4 vCPUs (Intel Xeon).", "Our DFT code, r²SCAN DFPT Γ-point phonons, permittivity and Born charges with their ground state (12 atoms, 144 k-points, further k-points of its own for the field's response): 2.5 min on 16 vCPUs (Intel Xeon).", "Our DFT code, r²SCAN DFPT Γ-point phonons with their ground state (12 atoms, 288 k-points): 1.8 min on 16 vCPUs (Intel Xeon).", "pydefect, finite-size charge corrections, 47 runs: 2 to 6 s each on 4 vCPUs, summing to 2.3 min.", "Its runs, timed or not, include those on the perfect crystal, and any on an element, but not those behind its hull of competing phases."]}}